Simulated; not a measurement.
{"formula": "RhAu5", "space_group": "Amm2", "property": "magnetic ground state among collinear orders", "method": {"name": "r²SCAN", "program": "dft", "known_error": "On metals with no moment on V to Ni or in an f shell in our tests, it told rightly whether a magnet has a net moment or is an antiferromagnet in 4 of 7, gave moments to 7 of 18 that have no magnetic order, and made weak magnets' moments several times too large. Its competing phases and elements may have used any of our builds. Put on one zero, their energies agreed within 0.13 meV per atom in nine of ten, but about one magnetic run in fifty ended in another state."}, "notes": ["The moments are spins alone, and a site's is that within a sphere whose radius is about 0.4 of its atom's shortest bond.", "The values with spin–orbit coupling rest on a further run, with no atom moved and the spins started along c. All the others leave it out.", "The magnetic orders were compared without spin–orbit coupling, which is strong on Rh, and can change which is lowest.", "r²SCAN can give a metal moments that are too large, or that the real one lacks, and can choose the wrong order."], "caution": "Some of these results are doubtful; see the notes after them.", "structure": {"cell": {"a": 4.813, "b": 2.825, "c": 14.961}, "sites": [["Rh", "2a", 0, 0, 0], ["Au", "2a", 0, 0, 0.3355], ["Au", "2a", 0, 0, 0.6619], ["Au", "2b", 0.5, 0, 0.2228], ["Au", "2b", 0.5, 0, 0.553], ["Au", "2b", 0.5, 0, 0.8902]], "relaxed_in": "r²SCAN", "starting_structure": "a calculated one from the Alexandria database"}, "values": {"magnetic_order": "antiferromagnetic", "kind_of_order_is_decided_in_this_method": false, "net_moment_μB_per_formula_unit": 0.0, "site_moments_μB": {"Rh": [0.74, -0.74]}, "with_spin_orbit": {"sizes_of_spin_moments_μB": {"Rh": 0.83}}, "without_it_on_the_same_k_points": {"sizes_of_spin_moments_μB": {"Rh": 0.88}}, "list_of_orders": [{"order": "the ground state's order (spins opposed in all of the Rh–Rh pairs at 4.81 Å and none at 7.58 Å)", "energy_meV_per_magnetic_atom": -2.1}, {"order": "spins opposed in all of the Rh–Rh pairs at 4.81 Å and all at 7.58 Å", "energy_meV_per_magnetic_atom": -0.5}, {"order": "parallel spins", "energy_meV_per_magnetic_atom": 0}, {"order": "spins opposed in none of the Rh–Rh pairs at 4.81 Å and all at 7.58 Å", "energy_meV_per_magnetic_atom": 4.4}]}, "ground_state": {"method": "r²SCAN", "program": "dft", "energy_above_hull_meV_per_atom": 95}, "notes_on_the_results": {"notes": ["By their coarse meshes of k-points, the list's energies can be several meV off.", "The magnetic order is undecided, since the lowest states are too close to rank with confidence. One of them has a net moment of 0.7 μB per formula unit, and the values are for another. Spins are parallel out to 2.82 Å, and opposed in all of the Rh–Rh pairs at 4.81 Å and in all at 5.58 Å. The spins form alternating (100) layers, 4.8 Å apart.", "This is the lowest state found from nine collinear starts. The list's distances and energies, per Rh, are from rougher runs with fewer k-points, on the structure relaxed from parallel spins. With the two compared states relaxed and with the full k-points, this state lies 1.8 meV per Rh below parallel spins. The list leaves out the state without moments, which lies at +30."]}}